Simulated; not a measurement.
{"formula": "Cd5(BO3)3F", "space_group": "Cm", "property": "relaxed structure and formation energy", "method": {"name": "r²SCAN", "program": "dft", "known_error": "On oxides and halides in our tests, it missed measured formation enthalpies by 0.07 eV per atom and volumes by 1% on average. Its competing phases and elements may have used one too. Put on one zero, their energies agreed within 0.13 meV per atom in nine of ten, but about one magnetic run in fifty ended in another state."}, "notes": ["A learned potential took the relaxation's first steps, and DFT finished it. No distortion of lower symmetry was looked for, except any that an order of spins or orbitals brings, so the crystal may be unstable against one.", "The hull is built from a list of measured and predicted phases of these elements, in the same method. Most of those were relaxed by a learned potential and then loosely by DFT, which in a few left the potential's cell as it was.", "A label such as Cd1 counts that element's sites, in the structure's order.", "Our list of phases has no other structure of this formula, so none was compared.", "The gap of an oxide of Zn, Cd, In or tetravalent Sn in r²SCAN is often half the real one."], "values": {"formation_energy_eV_per_atom": -1.974, "energy_above_hull_meV_per_atom": 1, "cohesive_energy_eV_per_atom": 4.77, "band_gap_eV": 2.26, "gap_is_direct": false, "least_direct_gap_eV": 2.33, "density_g_per_cm3": 5.82, "volume_Å3_per_atom": 12.0, "magnetic_order": "none", "dimensions_of_bonding": 3, "is_polar": true, "nearest_neighbours_Å": {"B–O": 1.37, "Cd–O": 2.2, "Cd–F": 2.3}, "neighbours": {"Cd1": "4 O (1 at 2.20, 1 at 2.25 and 2 at 2.34 Å) and 2 F at 2.30 and 2.43 Å [CdO₄F₂ octahedron, angles 81 to 101°]", "Cd2": "5 O at 2.24 to 2.30 Å and 1 F at 2.40 Å [CdO₅F octahedron, angles 80 to 100°]", "Cd3": "7 O (6 at 2.28 to 2.52 and 1 at 2.83 Å) [1 more O at 3.02 Å]", "B1 and B2": "3 O at 1.37 to 1.38 Å", "O1": "1 B at 1.37 Å and 4 Cd (1 at 2.20, 1 at 2.25 and 2 at 2.83 Å)", "O2, O3, O4 and O5": "1 B at 1.37 to 1.38 Å and 3 Cd at 2.24 to 2.52 Å", "F": "4 Cd (1 at 2.30, 2 at 2.40 and 1 at 2.43 Å)"}, "shortest_distances_of_other_pairs_Å": {"Cd–B": 2.74, "Cd–Cd": 3.43}, "lowest_mixture_of_other_formulas": [{"formula": "Cd3(BO3)2", "space_group": "Pnnm", "share_of_atoms": 0.611, "formation_energy_eV_per_atom": -1.921, "structure_is_from": "the Materials Project"}, {"formula": "Cd2(BO3)F", "space_group": "Pnma", "share_of_atoms": 0.389, "formation_energy_eV_per_atom": -2.058, "structure_is_by_analogy": true}], "energy_above_that_mixture_meV_per_atom": 1}, "measured": ["Measured at an unlisted temperature: a = 8.057 Å, b = 15.966 Å, c = 3.447 Å and β = 100.06° (Zou et al., CrystEngComm, 2013; COD 7209604). The relaxed volume is 1.0% smaller. In the measured cell, the relaxed fractional coordinates put every atom within 0.11 Å of its measured place.", "Measured: volume 12.13 Å³/atom (293 K, diffraction)."], "structure": {"cell": {"a": 8.039, "b": 15.888, "c": 3.431, "beta": 99.59}, "sites": [["Cd", "2a", 0, 0, 0], ["Cd", "4b", 0.1076, 0.3813, 0.2874], ["Cd", "4b", 0.2296, 0.1765, 0.6274], ["B", "2a", 0.3512, 0, 0.6775], ["B", "4b", 0.4106, 0.3032, 0.0453], ["O", "2a", 0.1794, 0, 0.5796], ["O", "4b", 0.0497, 0.1448, 0.0613], ["O", "4b", 0.2552, 0.3263, 0.8391], ["O", "4b", 0.4215, 0.2273, 0.2394], ["O", "4b", 0.4373, 0.0753, 0.7259], ["F", "2a", 0.7947, 0, 0.395]], "relaxed_in": "r²SCAN", "before_relaxation": {"source": "a measured one from the Crystallography Open Database", "space_group": "Cm", "cell": {"a": 8.057, "b": 15.966, "c": 3.447, "beta": 100.06}, "sites": [["Cd", "2a", 0, 0, 0], ["Cd", "4b", 0.1145, 0.3805, 0.3011], ["Cd", "4b", 0.2372, 0.1758, 0.6282], ["B", "2a", 0.3581, 0, 0.6917], ["B", "4b", 0.4201, 0.3045, 0.0507], ["O", "2a", 0.1839, 0, 0.5827], ["O", "4b", 0.0602, 0.1437, 0.0617], ["O", "4b", 0.2642, 0.3272, 0.8577], ["O", "4b", 0.4298, 0.2294, 0.2427], ["O", "4b", 0.4446, 0.0754, 0.7377], ["F", "2a", 0.7889, 0, 0.3887]]}}, "notes_on_the_results": {"notes": ["Through its 4 O and 2 F, Cd1 shares edges with 6 Cd, and corners with 4 Cd (Cd–F–Cd 114 to 117°) and 4 B. Through its 5 O and 1 F, Cd2 shares edges with 4 Cd, and corners with 5 Cd (Cd–O/F–Cd 97 to 123°) and 5 B. Through its 7 O, Cd3 shares edges with 6 Cd and 2 B, and corners with 3 Cd and 3 B. Through its 3 O, B1 shares edges with 2 Cd, and corners with 6 Cd. Through its 3 O, B2 shares an edge with 1 Cd, and corners with 7 Cd.", "The formation energy is relative to hcp Cd, α-rhombohedral B, O₂ molecules and F₂ molecules.", "The relaxed crystal is itself among the listed phases, and the Materials Project or the COD lists a sample in its space group.", "No moments survive from a start with parallel spins.", "The band gap is indirect, from a point near k = (0.09, 1, 0.3) to Γ. The least direct gap lies at Γ. Here k is in the reciprocal axes of the conventional cell."]}, "run_times": {"relaxation_and_ground_state": ["r²SCAN single point (18 atoms, 48 k-points, spin-polarised): 25 s on 4 vCPUs (AMD EPYC).", "r²SCAN single point (18 atoms, 192 k-points): 16 s on 16 vCPUs (AMD EPYC).", "r²SCAN relaxation (18 atoms, 48 k-points, 4 steps): 11 s on 16 vCPUs (AMD EPYC).", "r²SCAN single point with band energies (18 atoms, 48 k-points, bands at 98 k-points): 15 s on 16 vCPUs (AMD EPYC).", "r²SCAN single point with band energies, 2 runs (18 atoms, 48 k-points): 20 s (bands at 10 k-points) and 26 s (bands at 15 k-points) on 4 vCPUs (AMD EPYC).", "Together these used 16 vCPU-minutes."]}}